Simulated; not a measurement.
{"formula": "HgZn2Te3", "space_group": "Cc", "property": "spontaneous polarisation and its reversal", "method": {"name": "r²SCAN+rVV10, with a search for a non-polar structure from which the Berry phase could be followed, at 0 K", "program": "The DFT code, with our own scripts for that search", "known_error": "The error of these figures isn't known, since our tests against measurement counted no such run."}, "notes": ["Of six far references that were found, DFT was given only the two that a learned potential, PET-OMat, chose after relaxing each itself. No value here is the potential's.", "References were sought only in the crystal's primitive cell. An antipolar order that needs a larger cell wasn't tried, and could lie far lower, even below the crystal.", "The search can miss a real ferroelectric, as in our tests it did NaNO₂, which reverses by turning its groups.", "The values leave out spin–orbit coupling.", "The remaining notes are on the crystal's structure and ground state.", "Without spin–orbit coupling, a narrow gap in r²SCAN+rVV10 of a compound of Sb, Te, Hg or Tl can be too wide as well as too narrow.", "With spin–orbit coupling a gap in r²SCAN+rVV10 is usually too narrow, so it needn't be nearer the real one than the gap without."], "caution": "Some of these results are doubtful; see the notes after them.", "values": {"spontaneous_polarisation_μC_per_cm2": null, "switching_barrier_upper_bound_meV_per_atom": null, "polar_well_depth_upper_bound_meV_per_atom": null, "ideal_switching_field_upper_bound_MV_per_cm": null}, "structure": {"cell": {"a": 7.609, "b": 13.22, "c": 7.603, "beta": 109.23}, "sites": [["Hg", "4a", 0, 0.0868, 0], ["Zn", "4a", 0.0021, 0.2538, 0.5027], ["Zn", "4a", 0.0018, 0.417, 0.0013], ["Te", "4a", 0.1088, 0.418, 0.3689], ["Te", "4a", 0.1344, 0.2604, 0.871], ["Te", "4a", 0.1372, 0.0925, 0.3911]], "relaxed_in": "r²SCAN+rVV10", "starting_structure": "a calculated one from the Alexandria database"}, "ground_state": {"method": "r²SCAN+rVV10", "program": "dft", "energy_above_hull_meV_per_atom": 4, "magnetic_order": "none"}, "notes_on_the_results": {"notes": ["Those differ slightly, which adds to the error of any difference between the runs, and can by itself fail a check.", "This run failed a check, so its figures are only in these notes, as calculated, and aren't given as values. The non-polar structure that was found is so distant that, without a firm path to it, it says little of the polar well.", "No polarisation or barrier is given. The reference is a non-polar structure halfway to the reversed crystal, but on the way to it the gap closes, or falls under 0.15 eV, in r²SCAN+rVV10 (whose gaps are usually too narrow). Each atom is taken straight to a nearby place of its kind in the reversed copy, so routes on which a group turns far, and most on which layers slide, aren't tried.", "Relaxed with its symmetry held, the reference has space group C2/c, and came out 323 meV per atom above the crystal.", "With its own axes and origin, it has a = 8.778 Å, b = 14.631 Å, c = 6.12 Å and beta = 108.32°, with Hg at 4e (0, 0.0993, 0.25), Zn at 4e (0, 0.4038, 0.25), Zn at 4e (0, 0.7663, 0.25), Te at 4e (0, 0.5969, 0.25) and Te at 8f (0.1943, 0.1084, 0.6923).", "The reference lies so high that it says little of how firmly the crystal is polar, and no depth is given for the polar well.", "The search found only far references, which take a large shear, or a shift of over 1.2 Å for some atom or 0.56 Å as a root mean square. A real crystal may well not switch by so long a route."]}, "run_times": {"this_property": ["The learned potential PET-OMat, screening of polarisation-switching paths (12 atoms, 6 paths): 33 s on 4 vCPUs (AMD EPYC).", "r²SCAN+rVV10 relaxation, 5 runs (12 atoms): from 20 s (48 k-points, 7 steps) to 72 s (4×4×4 k-mesh, 20 steps) on 16 vCPUs, summing to 4.2 min.", "r²SCAN+rVV10 single point (12 atoms, 120 k-points): 13 s on 16 vCPUs (AMD EPYC).", "r²SCAN+rVV10 single point with band energies, 2 runs (12 atoms, 75 k-points): 13 s (bands at 22 k-points) and 20 s (bands at 120 k-points) on 16 vCPUs (AMD EPYC).", "r²SCAN+rVV10 single point with Berry-phase polarisation, 5 runs (12 atoms, 80 k-points): 28 to 39 s each on 4 vCPUs (AMD EPYC), summing to 3.0 min.", "r²SCAN+rVV10 single point with Berry-phase polarisation (12 atoms, 80 k-points): 3.5 min on 4 vCPUs (AMD EPYC).", "r²SCAN+rVV10 single point with Berry-phase polarisation, stopped by an error, 2 runs (12 atoms, 80 k-points): 38 to 43 s each on 16 vCPUs (AMD EPYC).", "Together these used 2.2 vCPU-hours."]}}